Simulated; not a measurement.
{"title": "Selective deposition: the packing of a layer of CF₃C₂H₄SH [3,3,3-trifluoropropanethiol] on bare TiN(100)", "series": [{"series": "Selective deposition: a layer of CF₃C₂H₄SH [3,3,3-trifluoropropanethiol] on each surface", "what_changes": "the surface"}, {"series": "Selective deposition: a layer of each inhibitor on bare TiN(100)", "what_changes": "the inhibitor"}], "layer": "a layer of C₃H₄SF₃ from CF₃C₂H₄SH, held by S–Ti bonds", "equation": "CF₃C₂H₄SH → C₃H₄SF₃* + ½ H₂", "notation": "A star marks what is bound to the surface.", "method": {"slab": "The slab was cut from the bulk crystal, with 4 atomic layers. The lowest 2 are held at the bulk's places. Its pattern was then repeated in a wider cell. For this record DFT relaxed all but the 80 held atoms of the slab's 160 (Ti₈₀N₈₀), in a periodic cell of 13.36 by 13.36 Å at 90° (1.78 nm²) that is 25 Å high.", "dft": "Plane-wave PAW DFT, with a cutoff of 570 eV (around which the plane waves fade out), a 2×2 mesh of k-points shifted from Γ by 0.5 and 0.5 of a step, Gaussian smearing of 0.2 eV and a dipole correction. Each gas is one molecule in a box, at the same cutoff. Structures were converged on r²SCAN+rVV10's own forces, nearly always to 0.04 eV/Å, and to 0.1 unless a doubt says otherwise, by our optimiser, in which a learned potential only chooses the next point. Each energy is then a single point with a search for lower electronic states, magnetic ones included. The values in optB88-vdW, rev-vdW-DF2 and RPBE are such single points on r²SCAN+rVV10's structures, and not those methods' own minima or saddles. RPBE has no dispersion term, so can put a state that dispersion binds, as it does a large adsorbed molecule, far too high.", "form": "Its form is the product of a first reaction on the clean face: scission of its S–H bond on the face's metal atoms. Our rule on r²SCAN+rVV10's rates picked it as the likeliest to last, of the forms that were calculated. The hydrogen that it leaves on the face is taken to go as H₂, with no barrier calculated. The fragment may well go on to lose more, which this layer leaves out.", "search": "Molecules were added one at a time, from 1077 starts in all, which the potential PET-MAD (PET-MAD-S 1.6, learned from r²SCAN without spin), with D3(BJ) added, relaxed and ranked. The molecules could change their sites, and evenly spaced starts were tried too. The best were also annealed from 450 K with a second learned potential. At each listed coverage DFT took a few steps from the best few of each search, and relaxed the lowest. A lower packing may exist."}, "known_errors": ["This method's transition states missed our check against measurements: r²SCAN+rVV10 put 18 of 19, mostly of small molecules on silicon and metals, lower against the gas than experiments do, and was off by 0.38 eV on average (76% of their mean size, or 3.7 decades in a rate at 250 °C), and rev-vdW-DF2 by 0.30 eV (59%). A second check judged r²SCAN+rVV10's mean errors by pass marks that we fixed beforehand. Its measurements are mostly of small molecules, and its desorptions mostly of weakly bound ones, near 200 K. The 55 free-energy barriers to desorption from metals were 22% off, mostly too high, which passes, but is no better than guessing one value for all (rev-vdW-DF2 was 30% off, mostly too low, and misses). Without Au and Ag r²SCAN+rVV10's error is 32%, which would miss. The 31 on bare oxides and graphite were 18% off, which passes (rev-vdW-DF2 was 29% off, and misses). The 20 prefactors of desorption were 1.5 decades off, mostly too high, which only just passes, but is no better than guessing one value for all. The 16 free-energy barriers to a first reaction on metals were 26% off, mostly too low, which misses (rev-vdW-DF2 was 26% off, mostly too low, and misses). The 14 free-energy barriers to a layer's decomposition on metals were 51% off, mostly too high, which misses, and is no better than guessing one value for all (rev-vdW-DF2 was 50% off, and misses). The worst was four times too high, in a perfect layer that left its fragments no free site, and 3 more layers gave no value. The 10 chances that a precursor reacts at a collision were 4.2 decades off, too high in 8, which misses, and is no better than guessing one value for all (rev-vdW-DF2 was 4.0 decades off, too high in 8, and misses). About half of those references are our estimates from the dose that saturates a face, whereas the calculation is for its best site. The 12 chances that H₂ or CH₄ reacts at a collision with a metal were 1.6 decades off, too high in 12, which passes (rev-vdW-DF2 was 1.0 decades off, too high in 10, and passes). The 43 full layers' densities were 27% off, which misses. On metals the outcome was right for 42 of 43 molecules that react on heating, and 18 of 27 that leave whole, which misses. Another 5 of its slowest cases hadn't ended. No rate was checked for a precursor of Mo, Ru or Hf, on a native oxide, or for any precursor on a layer.", "Of 30 random early layers that were searched again, twice as hard and from another seed, 28 (nine on conductors) were compared in r²SCAN+rVV10, as the other two had since been given another form. The full layer's count changed in 10 (36%), by one molecule in seven and by two in three, so its density is rough. At the same coverage the mean energy of adding moved by 0.05 eV on average (4% of its mean size), either way. The first molecule's moved by over 0.1 eV in five, and by 0.69 eV (32%) at most.", "Every molecule takes one form, that of the first on the clean face, and counts only if it lies about as close to the face as that. Later reactions, such as further bonds to the face or cross-links, are left out, as are the barriers to adding each molecule. The cell holds a whole number of molecules, so the density comes in steps of 0.56 per nm². A real layer has disorder and gaps that so small a cell can't show.", "Energies are electronic ones, extrapolated to no smearing, with no zero-point, thermal or entropy terms and no spin–orbit coupling. They hold for this slab and coverage, and the slab's size wasn't varied for this case.", "These are calculated steps on ideal slabs, and no forecast of whether or where a film grows, even where the methods agree. A rule that we built on such steps called 22 of 50 published cases of selective deposition rightly (44%), where always saying “no selectivity” gets 25."], "doubts": ["Some of these results are doubtful; see the notes after them."], "coverages": {"about": "An energy of adding is the equation's, for each molecule that was added since the row before, and is negative where that is favourable. Heights are those of each molecule's top atom above the clean face's four highest heavy atoms. The hidden share and the widest opening (a circle's diameter) are of the molecules' van der Waals spheres, seen from straight above. The spacing is the mean distance to the nearest molecule's foot. Charges are Bader's, for each molecule's largest fragment. All but the energies are r²SCAN+rVV10's.", "in_order": [{"molecules": 0, "per_nm2": 0.0, "dipole_e_Å": -0.26, "work_function_eV": 2.81}, {"molecules": 1, "per_nm2": 0.6, "energy_of_adding_eV": {"r²SCAN+rVV10": -1.69, "rev-vdW-DF2": -1.35, "optB88-vdW": -1.58, "RPBE": -0.34}, "bonds_to_the_face": {"F–Ti": {"for_each_molecule": 1.0, "mean_Å": 2.46}, "S–Ti": {"for_each_molecule": 1.0, "mean_Å": 2.46}}, "heights_Å": [4.7], "spacing_Å": 13.4, "hidden_share": 0.18, "widest_opening_Å": 11.9, "charge_e": -0.7, "dipole_e_Å": -0.4, "work_function_eV": 2.95}, {"molecules": 2, "per_nm2": 1.1, "bonds_to_the_face": {"F–Ti": {"for_each_molecule": 1.5, "mean_Å": 2.47}, "S–Ti": {"for_each_molecule": 1.0, "mean_Å": 2.44}}, "heights_Å": [4.5, 4.6], "spacing_Å": 6.4, "hidden_share": 0.35, "widest_opening_Å": 7.5, "charge_e": -0.67, "dipole_e_Å": -0.71, "work_function_eV": 3.25}, {"molecules": 3, "per_nm2": 1.7, "bonds_to_the_face": {"F–Ti": {"for_each_molecule": 1.7, "mean_Å": 2.47}, "S–Ti": {"for_each_molecule": 1.0, "mean_Å": 2.45}}, "heights_Å": [4.3, 4.6, 4.6], "spacing_Å": 5.8, "hidden_share": 0.53, "widest_opening_Å": 5.9, "charge_e": -0.67, "dipole_e_Å": -0.77, "work_function_eV": 3.3}, {"molecules": 4, "per_nm2": 2.2, "bonds_to_the_face": {"F–Ti": {"for_each_molecule": 1.5, "mean_Å": 2.45}, "S–Ti": {"for_each_molecule": 1.0, "mean_Å": 2.43}}, "heights_Å": [4.4, 4.5, 4.6, 4.6], "spacing_Å": 6.0, "hidden_share": 0.7, "widest_opening_Å": 3.4, "charge_e": -0.64, "dipole_e_Å": -0.88, "work_function_eV": 3.4}, {"molecules": 5, "per_nm2": 2.8, "bonds_to_the_face": {"F–Ti": {"for_each_molecule": 0.8, "mean_Å": 2.38}, "S–Ti": {"for_each_molecule": 1.0, "mean_Å": 2.42}}, "heights_Å": [4.4, 4.6, 4.7, 4.7, 6.9], "spacing_Å": 4.8, "hidden_share": 0.81, "widest_opening_Å": 2.9, "charge_e": -0.61, "dipole_e_Å": -1.3, "work_function_eV": 3.8}, {"molecules": 6, "per_nm2": 3.4, "bonds_to_the_face": {"F–Ti": {"for_each_molecule": 0.8, "mean_Å": 2.39}, "S–Ti": {"for_each_molecule": 1.0, "mean_Å": 2.41}}, "heights_Å": [4.4, 4.6, 4.6, 4.7, 6.2, 7.1], "spacing_Å": 4.6, "hidden_share": 0.91, "widest_opening_Å": 1.5, "charge_e": -0.59, "dipole_e_Å": -1.52, "work_function_eV": 4.02}, {"molecules": 7, "per_nm2": 3.9, "bonds_to_the_face": {"F–Ti": {"for_each_molecule": 0.6, "mean_Å": 2.41}, "S–Ti": {"for_each_molecule": 1.0, "mean_Å": 2.39}}, "heights_Å": [4.4, 4.6, 4.7, 6.7, 6.9, 7.0, 7.1], "spacing_Å": 4.3, "hidden_share": 0.95, "widest_opening_Å": 1.0, "charge_e": -0.55, "dipole_e_Å": -2.18, "work_function_eV": 4.69}, {"molecules": 8, "per_nm2": 4.5, "bonds_to_the_face": {"S–Ti": {"for_each_molecule": 1.5, "mean_Å": 2.54}}, "heights_Å": [6.0, 6.0, 6.0, 6.0, 7.0, 7.0, 7.0, 7.0], "spacing_Å": 3.7, "hidden_share": 1.0, "widest_opening_Å": 0.2, "charge_e": -0.52, "dipole_e_Å": -2.95, "work_function_eV": 5.51}, {"molecules": 9, "per_nm2": 5.0, "bonds_to_the_face": {"S–Ti": {"for_each_molecule": 2.0, "mean_Å": 2.61}}, "heights_Å": [4.8, 6.3, 6.3, 6.4, 6.5, 6.5, 6.5, 6.6, 6.6], "spacing_Å": 4.2, "hidden_share": 0.98, "widest_opening_Å": 1.2, "charge_e": -0.53, "dipole_e_Å": -2.99, "work_function_eV": 5.6}, {"molecules": 10, "per_nm2": 5.6, "is": "the full layer", "bonds_to_the_face": {"S–Ti": {"for_each_molecule": 2.0, "mean_Å": 2.61}}, "heights_Å": [6.5, 6.5, 6.5, 6.5, 6.5, 6.5, 6.5, 6.5, 6.5, 6.5], "spacing_Å": 4.2, "hidden_share": 1.0, "widest_opening_Å": 0.0, "charge_e": -0.52, "dipole_e_Å": -3.22, "work_function_eV": 5.85}, {"molecules": 11, "per_nm2": 6.2, "is": "one more than the full layer", "bonds_to_the_face": {"S–Ti": {"for_each_molecule": 1.8, "mean_Å": 2.57}}, "heights_Å": [6.4, 6.5, 6.5, 6.9, 7.0, 7.1, 7.1, 7.1, 7.1, 7.2, 7.4], "spacing_Å": 3.7, "hidden_share": 1.0, "widest_opening_Å": 0.1, "charge_e": -0.51, "dipole_e_Å": -3.4, "work_function_eV": 5.97}]}, "full_layer": {"criterion": "By our own criterion the layer is full once further molecules would each gain over 0.7 eV less than the first, on average. That is, roughly and within bounds of our own, how much more weakly a molecule could bind and still be taken up and stay at 200 °C.", "molecules": 10, "per_nm2": 5.6, "count_by_each_method_among_the_listed_coverages": {"r²SCAN+rVV10": 10, "rev-vdW-DF2": 10, "optB88-vdW": 10, "RPBE": 8}}, "values": [{"quantity": "the energy of adding the first molecule", "eV": {"r²SCAN+rVV10": -1.69, "rev-vdW-DF2": -1.35, "optB88-vdW": -1.58, "RPBE": -0.34}, "agreement": "The slab's 3 methods with dispersion agree on the sign, and span 0.34 eV, or 20% of r²SCAN+rVV10's value. RPBE, without dispersion, has the same sign as r²SCAN+rVV10."}, {"quantity": "the mean energy of adding a molecule, up to the full layer", "eV": {"r²SCAN+rVV10": -1.41, "rev-vdW-DF2": -1.18, "optB88-vdW": -1.42, "RPBE": 0.21}, "agreement": "The slab's 3 methods with dispersion agree on the sign, and span 0.24 eV, or 17% of r²SCAN+rVV10's value. RPBE, without dispersion, has the opposite sign to r²SCAN+rVV10."}], "notes": ["On a 3×3 mesh of k-points, r²SCAN+rVV10 moves the first molecule's energy by -0.05 eV (3%).", "On a 3×3 mesh of k-points, r²SCAN+rVV10 moves the full layer's mean energy by -0.02 eV (2%).", "optB88-vdW's values are less sure, since the program warned of the cell with 5 molecules, the cell with 6 molecules, the cell with 7 molecules, the cell with 8 molecules, the cell with 9 molecules, the cell with 10 molecules, the cell with 11 molecules and the layer with a hole (density in vacuum).", "rev-vdW-DF2's values are less sure, since the program warned of the cell with 5 molecules, the cell with 6 molecules, the cell with 7 molecules, the cell with 8 molecules, the cell with 9 molecules, the cell with 10 molecules, the cell with 11 molecules and the layer with a hole (density in vacuum).", "RPBE's values are less sure, since the program warned of the cell with 5 molecules, the cell with 6 molecules, the cell with 7 molecules, the cell with 8 molecules, the cell with 9 molecules, the cell with 10 molecules, the cell with 11 molecules and the layer with a hole (density in vacuum)."], "structure": {"about": "The full layer as r²SCAN+rVV10 relaxed it, in Å, without the hydrogens on carbon. The vacuum lies along +z.", "cell_in_the_plane": [[13.36, 0.0], [0.0, 13.36]], "molecules": ["F -3.61 6.73 18.88; C -2.79 7.31 17.99; F -3.45 8.40 17.50; F -1.73 7.78 18.66; C -2.42 6.36 16.87; C -1.78 7.05 15.68; S -1.18 5.79 14.51", "F -2.27 10.74 18.88; C -1.45 11.32 17.99; F -2.11 12.41 17.50; F -0.39 11.79 18.66; C -1.09 10.37 16.87; C -0.45 11.06 15.68; S 0.15 9.80 14.51", "F 0.94 2.44 18.66; C -0.12 1.97 17.99; F -0.93 1.39 18.88; F -0.77 3.05 17.50; C 0.25 1.02 16.87; C 0.89 1.71 15.68; S 1.49 0.44 14.51", "F 4.42 4.05 18.88; C 5.23 4.63 17.99; F 4.57 5.72 17.51; F 6.29 5.11 18.66; C 5.60 3.69 16.87; C 6.24 4.38 15.68; S 6.83 3.12 14.51", "F 1.74 9.40 18.88; C 2.55 9.98 17.99; F 1.89 11.07 17.50; F 3.61 10.45 18.66; C 2.92 9.04 16.87; C 3.56 9.73 15.68; S 4.16 8.46 14.51", "F 3.08 0.05 18.88; C 3.89 0.63 17.99; F 3.23 1.71 17.51; F 4.95 1.10 18.66; C 4.26 -0.32 16.87; C 4.90 0.37 15.68; S 5.50 -0.89 14.51", "F 8.42 2.72 18.88; C 9.24 3.30 17.99; F 8.58 4.39 17.51; F 10.30 3.77 18.66; C 9.60 2.35 16.87; C 10.24 3.04 15.68; S 10.84 1.78 14.51", "F 5.74 8.06 18.88; C 6.56 8.64 17.99; F 5.90 9.73 17.50; F 7.62 9.11 18.66; C 6.93 7.70 16.87; C 7.57 8.39 15.68; S 8.17 7.12 14.51", "F 7.09 12.07 18.88; C 7.90 12.65 17.99; F 7.24 13.74 17.51; F 8.96 13.12 18.66; C 8.27 11.71 16.87; C 8.91 12.40 15.68; S 9.51 11.13 14.51", "F 0.41 5.39 18.88; C 1.22 5.97 17.99; F 0.56 7.06 17.51; F 2.28 6.44 18.66; C 1.59 5.03 16.87; C 2.23 5.72 15.68; S 2.83 4.45 14.51"], "atoms_of_the_face_that_they_are_bonded_to": "Ti 0.03 0.01 12.37; Ti 2.65 1.32 12.37; Ti 12.05 9.36 12.37; Ti 1.31 10.67 12.37; Ti 4.03 12.03 12.37; Ti 6.66 -0.01 12.37; Ti 9.38 1.35 12.37; Ti -0.02 6.67 12.37; Ti 2.70 8.02 12.37; Ti 5.32 9.34 12.37; Ti 8.04 10.70 12.37; Ti 10.67 12.01 12.37; Ti 12.00 2.66 12.37; Ti 1.36 4.02 12.37; Ti 3.99 5.33 12.37; Ti 6.70 6.69 12.37; Ti 9.33 8.00 12.37; Ti 5.37 2.68 12.37; Ti 7.99 3.99 12.37; Ti 10.71 5.35 12.37"}, "notes_on_the_results": {"doubts": ["The program warned of the cell with 5 molecules (density in vacuum).", "The program warned of the cell with 6 molecules (density in vacuum).", "The program warned of the cell with 7 molecules (density in vacuum).", "The program warned of the cell with 8 molecules (density in vacuum).", "The program warned of the cell with 9 molecules (density in vacuum).", "The program warned of the cell with 10 molecules (density in vacuum).", "The program warned of the cell with 11 molecules (density in vacuum)."]}, "run_times": ["search for a layer's packing with the learned potential PET-MAD and D3(BJ), 11 runs (171 to 281 atoms): 565 to 2,255 s each on 32 vCPUs (AMD EPYC, Intel Xeon).", "r²SCAN+rVV10 relaxation, with the learned potential PET-MAD choosing the steps, 3 runs (160 to 259 atoms): 277 to 791 s each on 16 vCPUs (AMD EPYC, Intel Xeon).", "r²SCAN+rVV10 single point, with a search for lower electronic states, 13 runs (160 to 270 atoms): 1,267 to 4,236 s each on 16 vCPUs (AMD EPYC, Intel Xeon).", "anneals by molecular dynamics, and relaxations with a learned potential, and not DFT, 11 runs (171 to 281 atoms): 172 to 217 s each on one shared H100.", "r²SCAN+rVV10 start of a relaxation, with the learned potential PET-MAD choosing the steps, 55 runs (171 to 281 atoms): 234 to 3,037 s each on 16 vCPUs (AMD EPYC, Intel Xeon).", "r²SCAN+rVV10 relaxation of a molecule in the DFT code, with the learned potential PET-MAD choosing the steps, 2 runs (2 to 12 atoms): 24 to 67 s each on 8 vCPUs (AMD EPYC, Intel Xeon).", "r²SCAN+rVV10 single point of a molecule in the DFT code, with a search for lower electronic states, 2 runs (2 to 12 atoms): 29 to 92 s each on 8 vCPUs (AMD EPYC, Intel Xeon).", "a run of the DFT code that needed more memory, 3 runs (281 atoms): 348 to 2,243 s each on 16 vCPUs (AMD EPYC, Intel Xeon).", "r²SCAN+rVV10 single point, with a search for lower electronic states, 4 runs (160 to 281 atoms): 996 to 3,656 s each on 32 vCPUs (AMD EPYC, Intel Xeon).", "search for a layer's weakest molecule with the learned potential PET-MAD and D3(BJ) (270 atoms): 219 s on 16 vCPUs (AMD EPYC).", "rev-vdW-DF2 single point, with a search for lower electronic states, 11 runs (160 to 270 atoms): 358 to 2,822 s each on 16 vCPUs (AMD EPYC, Intel Xeon).", "optB88-vdW single point, with a search for lower electronic states, 11 runs (160 to 270 atoms): 547 to 1,878 s each on 16 vCPUs (AMD EPYC, Intel Xeon).", "RPBE single point, with a search for lower electronic states, 12 runs (160 to 281 atoms): 377 to 2,166 s each on 16 vCPUs (AMD EPYC, Intel Xeon).", "rev-vdW-DF2 single point, with a search for lower electronic states (281 atoms): 892 s on 32 vCPUs (Intel Xeon).", "optB88-vdW single point, with a search for lower electronic states (281 atoms): 376 s on 32 vCPUs (AMD EPYC).", "rev-vdW-DF2 single point of a molecule in the DFT code, with a search for lower electronic states, 2 runs (2 to 12 atoms): 18 to 84 s each on 8 vCPUs (AMD EPYC, Intel Xeon).", "optB88-vdW single point of a molecule in the DFT code, with a search for lower electronic states, 2 runs (2 to 12 atoms): 18 to 73 s each on 8 vCPUs (AMD EPYC, Intel Xeon).", "RPBE single point of a molecule in the DFT code, with a search for lower electronic states, 2 runs (2 to 12 atoms): 11 to 12 s each on 8 vCPUs (AMD EPYC)."]}